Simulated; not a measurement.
{"formula": "Ti4AlGe7", "space_group": "I-4m2", "property": "Bader charges", "method": {"name": "r²SCAN, with Bader's analysis of the density", "program": "our DFT code", "known_error": "In our tests on over 100 crystals, our DFT code's and VASP's mean charges of an element differed by 0.01 e in the median, and by about 0.3 e at most, in perchlorates, where our DFT code's match a calculation with all the electrons."}, "notes": ["Sites are numbered by element in the order of the structure's list, and are given only where an element's atoms differ by 0.05 e or more.", "A Bader charge is not an oxidation state: in a salt it's usually smaller, and in an alloy it also counts how the atoms share the space.", "Our own script averages the atoms' charges, and gives any maximum of the density on a bond between two like atoms of a non-metal or metalloid to those atoms.", "Electrons between the atoms, as in an electride, count as an atom's unless the density has a maximum there."], "structure": {"cell": {"a": 3.668, "c": 28.391}, "sites": [["Ti", "4e", 0, 0, 0.1774], ["Ti", "4f", 0, 0.5, 0.0746], ["Al", "2a", 0, 0, 0], ["Ge", "2b", 0, 0, 0.5], ["Ge", "2c", 0, 0.5, 0.25], ["Ge", "2d", 0, 0.5, 0.75], ["Ge", "4e", 0, 0, 0.3458], ["Ge", "4f", 0, 0.5, 0.5902]], "relaxed_in": "r²SCAN", "starting_structure": "a calculated one from the Materials Project"}, "values": {"mean_charges_e": {"Ti": 1.26, "Al": 1.05, "Ge": -0.87}, "charges_of_unlike_sites_e": {"Ti1": 1.3, "Ti2": 1.22, "Ge1": -1.68, "Ge2": -0.48, "Ge3": -0.52, "Ge4": -0.86, "Ge5": -0.84}, "mean_basin_volumes_Å3": {"Ti": 10.8, "Al": 10.5, "Ge": 19.6}}, "ground_state": {"method": "r²SCAN", "program": "our DFT code", "energy_above_hull_meV_per_atom": 9, "magnetic_order": "none"}, "run_times": {"this_property": ["Our DFT code, r²SCAN single point with Bader charges (12 atoms, 484 k-points): 49 s on 4 vCPUs (AMD EPYC)."]}}